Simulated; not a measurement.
{"fragment": "Ti(cyclo[CCHCHCHCHCH])(C6H6)", "formula": "TiC12H11", "abbreviations": {"C6H6": "benzene, C6H6"}, "face": "C49-TiSi₂(021)", "about": "Part of a network of reactions for the thermal atomic layer deposition of TiSi2 on itself. The slab was cut from the crystal at rev-vdW-DF2's lattice (a = 3.537, b = 13.585, c = 3.572 Å), and is 8.6 Å thick, with its lowest 56% of atoms held and Si outermost. In rev-vdW-DF2 it had the lowest surface energy, by only 0.1%, of 34 endings of 9 low-index faces that aren't polar, each in its smallest cell, at chemical potentials midway between those of the film's equilibria with its two neighbouring solids. In rev-vdW-DF2's tests of this slab with Cl, CO and an adatom, a finer k-mesh than the energies' moved an energy of adsorption by up to 0.010 eV (0.7%), a wider cell (where the site was the same) by 0.01 eV (0.8%), and more held layers by 0.04 eV (3.3%), where the percentages are of those energies' mean size. By rev-vdW-DF2's static energies this ending would take up more Si even at the film's Si-poor limit, so a lone fragment here binds to a face that would probably be partly covered. The solid TiSi2 of a cycle's reactions is the usual form, against which this one's static energy is -0.015 eV an atom in rev-vdW-DF2. The film is taken to be this form of the crystal, though it may grow in another, or be amorphous.", "method": "Plane-wave PAW DFT. rev-vdW-DF2 made the structures and vibrations, from starts that learned potentials proposed, and r²SCAN+rVV10, optB88-vdW and RPBE are single points on those structures. optB88-vdW is close kin to rev-vdW-DF2, so their agreement shows little, and RPBE has no dispersion, so it binds large fragments too weakly. A star marks what is adsorbed. Each fragment is alone in its cell on a clean face, where a film that grows is crowded and rough. Energies are electronic, with no zero-point energy unless they say so. The slab is Ti42Si84, with its lowest 70 atoms held, in a cell of 1.90 nm² by 27.5 Å, with a dipole correction. Its k-mesh is 2×2 shifted for structures and 2×2 shifted for energies, which are extrapolated from a Gaussian smearing of 0.2 eV. Each energy had a search for lower electronic states. rev-vdW-DF2's also tested for a magnet, and the other methods have spin only where it found one. Free molecules and solids were relaxed in rev-vdW-DF2 too, in cells and meshes of their own, and each method has one cutoff for them and the slab. Atoms count as bonded within 1.22 times the sum of their covalent radii plus 0.1 Å, and hollows of different stacking aren't told apart. Wavenumbers are with the slab held still, so by the reduced mass the stretch of a bond to one of its atoms is too low, by up to about half where that atom is much the lighter.", "search": "The learned potential PET-MAD relaxed 112 starts, which were made by docking it at random sites. It then tried 96 changes to the lowest. Another learned potential relaxed 144 more starts. DFT relaxed 3 of the proposed structures.", "known_errors": ["Against 9 binding energies of H, O and small molecules on Ru, Rh and Ir, derived from measurements, the mean absolute error was 0.33 eV (29% of the mean size) in rev-vdW-DF2, 0.49 (43%) in r²SCAN+rVV10, 0.33 (29%) in optB88-vdW and 0.29 (25%) in RPBE. In rev-vdW-DF2, all of them were too strong. RPBE's error is mostly that of NH₃ and two alkanes, which it binds too weakly or not at all. In rev-vdW-DF2, 7 differences between them of over 0.2 eV (0.61 on average) were 25% off, and 100% had the right sign. So rev-vdW-DF2 missed our pass mark (0.2 eV and 25%, with differences under 50% off and 85% right in sign). Trends between faces are barely tested. No measured case had a halogen, a precursor or a large ligand, or was on Mo or a compound.", "In all 26 whole reactions that were checked against tabulated enthalpies (of metal halides, carbonyls and RuO₄), all four methods put the way from the gaseous precursor to the film too far uphill, by a mean 1.6 to 1.9 eV a molecule (47% to 57% of the mean size). Their spread doesn't show this error, and how it's shared among the steps is unknown.", "A random 75 early fragments were searched again, about three times as hard and from another seed. In rev-vdW-DF2 that found a state over 0.1 eV lower (3% of a mean formation energy) in 6 of them, by at most 0.8 eV. The larger ones among them had had about 50 to 65 starts on PET-MAD, where later ones have 112."], "first_starts_that_became_something_else_on_PET-MAD": {"Ti(cyclo[CCCHCHCHCH])(C6H6)* + H*": 1, "Ti([CH]1[CH][CH][C]([CH]2[CH][CH][CH][CH][CH]2)[CH][CH]1)*": 1, "Ti([CH]1[CH][CH]2[CH][CH][CH]12)(cyclo[CCHCHCHCHCH])*": 1, "Ti(C6H6)* + cyclo[CCHCHCHCHCH]*": 1}, "formation_energy_eV": {"reaction": "Ti(solid) + 12 CH4(g) → Ti(cyclo[CCHCHCHCHCH])(C6H6)* + 18.5 H2(g)", "rev-vdW-DF2": 10.73, "r²SCAN+rVV10": 12.29, "optB88-vdW": 10.55, "RPBE": 14.12, "range": "3.57 eV, 30% of their mean size (1.74 eV without RPBE)", "signs": "agree"}, "in_rev-vdW-DF2": {"bonded": "Ti to 2 Si and 1 Ti; C to 1 Si and 1 Ti", "bonds_to_the_slab_Å": {"Ti1–Si(s)": [2.48, 2.49], "Ti1–Ti(s)": [2.87], "C14–Si(s)": [2.12], "C14–Ti(s)": [2.41]}, "own_bonds_Å": {"Ti1–C2": 2.38, "Ti1–C4": 2.39, "C2–C4": 1.41, "Ti1–C6": 2.38, "C4–C6": 1.41, "Ti1–C8": 2.4, "C6–C8": 1.42, "Ti1–C10": 2.43, "C8–C10": 1.41, "Ti1–C12": 2.4, "C2–C12": 1.42, "C10–C12": 1.41, "Ti1–C14": 2.34, "C14–C15": 1.45, "C15–C17": 1.4, "C17–C19": 1.4, "C19–C21": 1.4, "C14–C23": 1.45, "C21–C23": 1.4}, "bader_charge_e": 0.18, "bader_charges_e": {"Ti1": 1.27, "C2": -0.11, "C4": -0.1, "C6": -0.11, "C8": -0.11, "C10": -0.1, "C12": -0.11, "C14": -0.73, "C15": -0.1, "C17": -0.02, "C19": -0.03, "C21": -0.02, "C23": -0.1}, "work_function_eV": {"clean": 4.95, "with_it": 3.92}, "d_band_centre_of_the_bonded_atoms_when_clean_eV": 1.02, "largest_move_of_a_slab_atom_Å": 0.18, "wavenumbers_cm-1": "61 61 63 71 117 126 130 142 170 179 196 233 298 317 324 371 374 392 441 585 589 590 598 631 672 692 740 808 838 839 885 897 907 920 937 944 961 965 981 1000 1004 1005 1025 1045 1126 1130 1139 1140 1173 1238 1305 1319 1361 1383 1426 1431 1432 1471 1478 1507 1529 3048 3052 3067 3073 3077 3091 3094 3094 3105 3108 3120", "poses_and_their_eV_above_it_on_the_structures_mesh": [["Ti to 2 Si and 1 Ti; C to 1 Si and 1 Ti", 0.0], ["Ti to 4 Si and 2 Ti; C to 1 Si", 0.33], ["Ti to 3 Si and 2 Ti; C to 1 Ti; C to 1 Si (×2); C to 1 Si and 1 Ti", 0.4]], "structure_Å": "Ti1 0.00 0.00 1.62; C2 -1.24 0.27 3.64; H3 -1.76 1.19 3.93; C4 0.11 0.08 4.01; H5 0.63 0.85 4.57; C6 0.81 -1.07 3.59; H7 1.86 -1.20 3.84; C8 0.14 -2.06 2.83; H9 0.65 -2.98 2.53; C10 -1.22 -1.90 2.51; H11 -1.75 -2.67 1.94; C12 -1.91 -0.71 2.88; H13 -2.96 -0.60 2.62; C14 1.20 1.94 1.12; C15 0.30 2.77 1.89; H16 -0.63 3.11 1.42; C17 0.62 3.28 3.15; H18 -0.08 3.97 3.63; C19 1.83 2.95 3.76; H20 2.10 3.38 4.73; C21 2.67 2.03 3.14; H22 3.60 1.71 3.62; C23 2.35 1.51 1.88; H24 3.07 0.83 1.41; Ti(s) 0.61 0.99 -1.01; Si(s) -1.88 0.43 0.04; Si(s) 1.21 -1.49 0.04; Si(s) 1.95 3.15 -0.45"}, "run_times": ["a search for a fragment's poses with the learned potential PET-MAD (150 atoms): 1,229 s on 16 vCPUs (AMD EPYC).", "relaxations with a learned potential, and not DFT (150 atoms): 35 s on one shared H100.", "rev-vdW-DF2 relaxation of a slab, 4 runs (126 to 150 atoms): 64 to 2,241 s each on 16 vCPUs (AMD EPYC, Intel Xeon).", "rev-vdW-DF2 single point on a slab, with a search for lower electronic states, 3 runs (126 to 150 atoms): 142 to 276 s each on 16 vCPUs (AMD EPYC, Intel Xeon).", "r²SCAN+rVV10 single point on a slab, with a search for lower electronic states, 2 runs (126 to 150 atoms): 204 to 318 s each on 16 vCPUs (AMD EPYC, Intel Xeon).", "optB88-vdW single point on a slab, with a search for lower electronic states, 2 runs (126 to 150 atoms): 58 to 140 s each on 16 vCPUs (AMD EPYC, Intel Xeon).", "RPBE single point on a slab, with a search for lower electronic states, 2 runs (126 to 150 atoms): 38 to 43 s each on 16 vCPUs (AMD EPYC).", "rev-vdW-DF2 force constants of an adsorbate by finite differences in the DFT code, 4 runs (150 atoms): 1,285 to 2,243 s each on 16 vCPUs (AMD EPYC, Intel Xeon)."]}